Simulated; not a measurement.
{"formula": "Ca4In3Sn", "space_group": "P4/mmm", "property": "orbital make-up of the electronic states", "method": {"name": "r²SCAN, with Löwdin's projections of the states", "program": "our DFT code", "known_error": "In our tests on 61 crystals, our DFT code and VASP agreed within 0.05 eV on a centre and 1 point on a share nine times in ten, but another choice of orbitals often changes a share by 10 to 60% of itself, and typically moves a centre by 0.1 eV, or by 0.3 for an early metal's d and 0.7 for a metal's p."}, "notes": ["Our DFT code projects the states on free atoms' orbitals, made orthogonal by Löwdin's method, and our own script averages over energy, so counts and shares are approximate.", "A shell's centre is the mean energy of the middle 80% of its filled states, over all its element's atoms, and its marks are the means around their 10% and 90% points. Its count includes its share of the bonds, so a formally empty shell has one too.", "Energies are from the Fermi level, and states are counted down to −17 eV. A shell may have gaps between its marks, so its centre is a mean and needn't be a level. Weight in a distant band can pull a mark far out, and the centre too.", "Densities of states are of both spins, and are converged to about 5%, except beside narrow peaks and in dips. Those at the Fermi level are averaged over about 0.1 eV, so beside a steep edge they take in its tail.", "The rest of the states lies in shells that aren't named, such as most elements' outer s, or in no orbital, as between the atoms. Most metals' empty p shells aren't projected on, so their neighbours' counts and shares take in part of that weight.", "The empty d shell of Ca is projected on for the shares, and not for the counts.", "The d shell of Ca is wide enough to take in part of the neighbours' states, so its weight at the Fermi level can be too high.", "These states are calculated without spin–orbit coupling, which would split In 5p and Sn 5p."], "structure": {"cell": {"a": 3.851, "c": 15.265}, "sites": [["Ca", "2g", 0, 0, 0.125], ["Ca", "2g", 0, 0, 0.3763], ["In", "1c", 0.5, 0.5, 0], ["In", "2h", 0.5, 0.5, 0.2478], ["Sn", "1d", 0.5, 0.5, 0.5]], "relaxed_in": "r²SCAN", "starting_structure": "a calculated one from the Alexandria database"}, "values": {"filled_shells": {"In 5s": {"electrons_per_atom": 1.6, "centre_eV": -5.33, "lower_mark_eV": -6.7, "upper_mark_eV": -2.5}, "In 5p": {"electrons_per_atom": 2.7, "centre_eV": -1.65, "lower_mark_eV": -4.5, "upper_mark_eV": -0.4}, "Sn 5s": {"electrons_per_atom": 1.7, "centre_eV": -7.31, "lower_mark_eV": -8.4, "upper_mark_eV": -3.9}, "Sn 5p": {"electrons_per_atom": 3.5, "centre_eV": -2.04, "lower_mark_eV": -3.9, "upper_mark_eV": -0.6}}, "states_at_the_fermi_level_per_eV_per_atom": 0.43, "mean_states_per_eV_per_atom_in_ranges_from_the_fermi_level": {"−1.5 to 0 eV": 0.51, "−0.3 to 0 eV": 0.4, "0 to 0.3 eV": 0.45, "0 to 1.5 eV": 0.53}, "shares_at_the_fermi_level_percent": {"In 5p": 41, "Ca 3d": 34, "Sn 5p": 14, "In 5s": 4, "Sn 5s": 1, "the rest": 4}, "states_at_the_fermi_level_per_eV_per_atom_of_its_element": {"Ca 3d": 0.29, "In 5s": 0.051, "In 5p": 0.47, "Sn 5s": 0.051, "Sn 5p": 0.48}}, "ground_state": {"method": "r²SCAN", "program": "our DFT code", "energy_above_hull_meV_per_atom": 58, "magnetic_order": "none"}, "notes_on_the_results": {"notes": ["Within 1.5 eV of the Fermi level the density of states, per eV and atom and averaged over about 0.1 eV, is highest (0.76) at the lower end of that range. Within 1.5 eV of the Fermi level it is lowest (0.40) at −0.20 eV."]}, "run_times": {"this_property": ["Our DFT code, r²SCAN single point with density of states, 2 runs (8 atoms, 243 k-points, 1,445-point k-mesh for the density of states): 13 s each on 16 vCPUs (AMD EPYC).", "Of these, the runs added for the analysis of the shells (methods run: r²SCAN) used 3.5 vCPU-minutes.", "Of these, the runs added for the analysis of the Fermi level (methods run: r²SCAN) used 3.5 vCPU-minutes.", "A calculation may also rest on runs that weren't added for it."]}}